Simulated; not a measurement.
{"formula": "Cs3AsSe4", "space_group": "Pnma", "property": "electric field gradients and quadrupole couplings", "method": {"name": "r²SCAN+rVV10", "program": "dft", "known_error": "In our tests on 74 crystals, 83 quadrupole couplings of various elements lay typically 10% from the measured ones, and within 25% four times in five, though small ones can be far off."}, "notes": ["The gradients are for atoms at rest. Vzz is the tensor's principal value of largest size. A coupling is the size of eQVzz/h, for the isotope's tabulated quadrupole moment Q (Stone, IAEA, INDC(NDS)-0833, 2021). A site's number counts its element's sites in the structure's order.", "The remaining notes are on the crystal's structure and ground state.", "The gap in r²SCAN+rVV10 is typically 20 to 30% too narrow, by our tests."], "values": {"sites": {"Cs1": {"Vzz_1e21_V_per_m2": 5.64, "asymmetry": 0.67, "isotope": "133Cs", "quadrupole_coupling_size_MHz": 0.467, "highest_NQR_line_MHz": 0.095}, "Cs2": {"Vzz_1e21_V_per_m2": 5.73, "asymmetry": 0.63, "isotope": "133Cs", "quadrupole_coupling_size_MHz": 0.476, "highest_NQR_line_MHz": 0.098}, "As": {"Vzz_1e21_V_per_m2": 1.41, "asymmetry": 0.61, "Vzz_axis": "towards a neighbouring Se", "isotope": "75As", "quadrupole_coupling_size_MHz": 10.6, "highest_NQR_line_MHz": 5.63}, "Se1": {"Vzz_1e21_V_per_m2": 50.2, "asymmetry": 0.01}, "Se2": {"Vzz_1e21_V_per_m2": 52.2, "asymmetry": 0.01}, "Se3": {"Vzz_1e21_V_per_m2": 51.9, "asymmetry": 0.05}}}, "structure": {"cell": {"a": 9.973, "b": 11.903, "c": 10.132}, "sites": [["Cs", "4c", 0.1548, 0.25, 0.0959], ["Cs", "8d", 0.0389, 0.5391, 0.3018], ["As", "4c", 0.2277, 0.25, 0.5263], ["Se", "4c", 0.0143, 0.25, 0.4308], ["Se", "4c", 0.2088, 0.25, 0.7544], ["Se", "8d", 0.1606, 0.5878, 0.962]], "relaxed_in": "r²SCAN+rVV10", "starting_structure": "a calculated one from the Materials Project"}, "ground_state": {"method": "r²SCAN+rVV10", "program": "dft", "energy_above_hull_meV_per_atom": 0, "magnetic_order": "none"}, "notes_on_the_results": {"notes": ["By Löwdin's projections, As's p orbital along the axis of Vzz holds 0.94 electrons, and the two across it 0.95 each on average. These counts move charge from anions to cations, so they compare only between sites with like neighbours, and to about 0.03 electron. In our tests an imbalance of under 0.2 electron followed the gradient poorly."]}, "run_times": {"this_property": ["r²SCAN+rVV10 single point with electric field gradients (32 atoms, 36 k-points): 31 s on 16 vCPUs (AMD EPYC).", "r²SCAN+rVV10 single point (32 atoms, 36 k-points): 46 s on 16 vCPUs (AMD EPYC).", "Together these used 21 vCPU-minutes."]}}